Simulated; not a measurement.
{"formula": "Sc6As2S", "space_group": "C2/m", "property": "magnetic ground state among collinear orders", "method": {"name": "r²SCAN", "program": "dft", "known_error": "On metals with no moment on V to Ni or in an f shell in our tests, it told rightly whether a magnet has a net moment or is an antiferromagnet in 4 of 7, gave moments to 7 of 18 that have no magnetic order, and made weak magnets' moments several times too large. Its competing phases and elements may have used one too. Put on one zero, their energies agreed within 0.13 meV per atom in nine of ten, but about one magnetic run in fifty ended in another state."}, "notes": ["The moments are spins alone, and a site's is that within a sphere whose radius is about 0.4 of its atom's shortest bond.", "A label such as Sc1 counts that element's sites, in the structure's order."], "caution": "Some of these results are doubtful; see the notes after them.", "structure": {"cell": {"a": 11.254, "b": 3.751, "c": 8.665, "beta": 90.43}, "sites": [["Sc", "4i", 0.0657, 0, 0.2757], ["Sc", "4i", 0.3574, 0, 0.0586], ["Sc", "4i", 0.3571, 0, 0.4474], ["As", "4i", 0.2516, 0, 0.7507], ["S", "2a", 0, 0, 0]], "relaxed_in": "r²SCAN", "starting_structure": "a calculated one from the Alexandria database"}, "values": {"magnetic_order": "antiferromagnetic", "kind_of_order_is_decided_in_this_method": false, "net_moment_μB_per_formula_unit": 0.0, "site_moments_μB": {"Sc1": [0.08, -0.08], "Sc2": [0.13, -0.13], "Sc3": [0.25, -0.25]}, "list_of_orders": [{"order": "the ground state's order (spins opposed in all of the Sc3–Sc3 pairs at 3.34 Å and none at 8.32 Å)", "energy_meV_per_magnetic_atom": -3.4}, {"order": "spins opposed in all of the Sc3–Sc3 pairs at 3.34 Å and all at 8.32 Å", "energy_meV_per_magnetic_atom": -1.5}, {"order": "parallel spins", "energy_meV_per_magnetic_atom": 0}, {"order": "spins opposed in none of the Sc3–Sc3 pairs at 3.34 Å and all at 8.32 Å", "energy_meV_per_magnetic_atom": 2.9}]}, "ground_state": {"method": "r²SCAN", "program": "dft", "energy_above_hull_meV_per_atom": 3}, "notes_on_the_results": {"notes": ["By their coarse meshes of k-points, the list's energies can be several meV off.", "The magnetic order is undecided, since the lowest states are too close to rank with confidence. One of them has a net moment of 1.5 μB per formula unit, and the values are for another. Spins are parallel out to 3.22 Å, and opposed in all of the Sc3–Sc3 pairs at 3.34 Å and in none of the Sc2–Sc3 pairs at 3.37 Å. The spins form (100) layers 2.4 to 3.2 Å apart, two up and two down. The pairs that S bridges at over 140° are Sc–S–Sc at 5.04 Å (180°), all opposed. DFT often gives a metal weak moments that the real one lacks, so this one's may not be real.", "This is the lowest state found from 11 collinear starts. The list's distances and energies, per magnetic atom, are from rougher runs with fewer k-points, on the structure relaxed from parallel spins. With the full k-points, and relaxed only where that promised a gain, this state lies 3.0 meV per magnetic atom below parallel spins. Relaxing this order promised next to no gain, so its structure is the one to which the parallel start relaxed. The list leaves out the state without moments, which lies at +7.4. The atoms that count as magnetic here are 2/3 of the Sc."]}}